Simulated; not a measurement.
{"formula": "GaAlSe3", "space_group": "Cc", "property": "refractive index and optical absorption", "method": {"name": "r²SCAN+rVV10 by independent particles, moved to HSE06's gap, without excitons, local fields, phonons or spin–orbit coupling", "program": "dft", "known_error": "In our tests on 54 crystals with direct gaps over 1.2 eV, it missed the refractive index measured below the gap by 3% on average, while Abbe numbers were about a quarter too high, and absorption near the edge was often only half the measured."}, "notes": ["The onsets share the error of HSE06's gap. In our tests on 150 semiconductors to which it gave 1 to 4 eV, HSE06 missed the measured gap by 0.3 eV on average, and was up to about 1 eV too narrow in ionic ones.", "The remaining notes are on the crystal's structure and ground state.", "The gap in r²SCAN+rVV10 is typically 20 to 30% too narrow, by our tests."], "structure": {"cell": {"a": 6.671, "b": 11.716, "c": 6.65, "beta": 108.49}, "sites": [["Ga", "4a", 0, 0.2474, 0], ["Al", "4a", 0.0306, 0.4149, 0.5039], ["Se", "4a", 0.3705, 0.0779, 0.6206], ["Se", "4a", 0.3886, 0.2572, 0.1124], ["Se", "4a", 0.3965, 0.4163, 0.6419]], "relaxed_in": "r²SCAN+rVV10", "starting_structure": "a calculated one, made by putting other elements into a structure from the Materials Project or the Crystallography Open Database and relaxing it with the learned potential PET-OMat"}, "values": {"refractive_index_at_long_wavelengths": 2.51, "electronic_permittivity": 6.32, "refractive_index_at_589_nm": 2.7, "refractive_index_at_589_nm_by_polarisation": {"nearly perpendicular to the bc plane": 2.67, "along b": 2.68, "at 7° from c": 2.74}, "birefringence_at_long_wavelengths": 0.026, "birefringence_at_589_nm": 0.071, "abbe_number": null, "onset_of_direct_absorption_at_1_per_μm_eV": 2.67, "onset_above_band_gap_eV": 0.16, "onset_of_direct_absorption_at_10_per_μm_eV": 3.28, "direct_absorption_at_589_nm_per_μm": 0, "efficiency_of_an_ideal_solar_cell_0.5_μm_thick_by_direct_absorption_percent": 9.6}, "ground_state": {"method": "r²SCAN+rVV10", "program": "dft", "energy_above_hull_meV_per_atom": 5, "magnetic_order": "none"}, "notes_on_the_results": {"notes": ["Every transition is moved up by 0.50 eV, which makes the least direct gap 2.51 eV, as in HSE06. That is also its band gap.", "The transition across r²SCAN+rVV10's least direct gap, at Γ, is allowed: its Kane energy 2|p|²/m is 2.38 eV, as a mean over polarisations.", "Some polarisation reaches 1 per μm at 2.54 eV, and at 3.03 eV all of them do, a spread of 0.49 eV. The first polarisation lies at 4° from c and the last nearly perpendicular to the bc plane, 90° apart.", "Up to 10 eV, the mean ε₂, smoothed, has a peak of 12 at 6.2 eV.", "The mean index rises by 0.1982 from 656 to 486 nm, for an Abbe number of 8.6, which doesn't count, since the crystal absorbs at or near those wavelengths.", "Sunlight (AM1.5G) offers 6.0 mA/cm² above the band gap of 2.51 eV, of which a film 500 nm thick on a mirror, with no reflection at its front, absorbs 4.7. With only the radiative loss of a perfect absorber with that gap, a film's efficiency would be 9.6%."]}, "run_times": {"this_property": ["HSE06 single point with band energies (10 atoms, 36 k-points, bands at 4 k-points): 26 s on 16 vCPUs (AMD EPYC).", "r²SCAN+rVV10 single point with independent-particle optics, 2 runs (10 atoms, 80 k-points): 75 s (1 k-point for the optics, 18 empty bands) and 10 min (46 empty bands) on 4 vCPUs.", "Together these used 52 vCPU-minutes."]}}